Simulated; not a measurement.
{"formula": "Pb2ZrTiO6", "space_group": "R3m", "property": "point defect", "of": {"defect": "Ce on Pb's site", "site": ["Pb", "3a", 0, 0, 0.4975]}, "method": {"name": "HSE06 supercell at one k-point, with the atoms relaxed from where r²SCAN left them after a search in PBEsol, and corrected for its size, with r²SCAN's changes of energy in a larger supercell of 130 atoms", "program": "VASP 6.6.1, with our DFT code for the band gap and the permittivities, and pydefect 0.10.1 for the correction", "known_error": "Levels of a 4f shell weren't checked against measurement, but in r²SCAN Eu's lay 1.1 and 2.9 eV nearer the valence band, in two crystals, than an empirical model of spectra puts them; those tests had no larger supercell and no relaxation in the hybrid."}, "notes": ["The remaining notes are on the crystal's structure and ground state.", "In a wide-gap oxide of Ti, V, Nb, Ta, Mo or W, the gap in r²SCAN is typically 0 to 15% below the measured edge of absorption, by our tests."], "caution": "Some of these results are doubtful; see the notes after them.", "values": {"stable_charges": null, "transition_levels": null}, "structure": {"cell": {"a": 5.735, "c": 14.245}, "sites": [["Pb", "3a", 0, 0, 0], ["Pb", "3a", 0, 0, 0.4975], ["Zr", "3a", 0, 0, 0.7296], ["Ti", "3a", 0, 0, 0.2297], ["O", "9b", 0.1667, 0.8333, 0.2936], ["O", "9b", 0.1768, 0.8232, 0.7987]], "relaxed_in": "r²SCAN", "starting_structure": "a calculated one from the Materials Project"}, "ground_state": {"method": "r²SCAN", "program": "our DFT code", "energy_above_hull_meV_per_atom": 31, "magnetic_order": "none"}, "notes_on_the_results": {"notes": ["Charges from +2 to 0 were calculated, in a supercell of 60 atoms whose images lie 10.0 Å apart. There, at one mean-value k-point, away from Γ, VASP relaxed 18 defect structures with PBEsol, and then, with r²SCAN, the best at each charge that the defect held. A relaxation stops, often at its first step in the second functional, once it is predicted to gain under 4 meV more in the first or 8 meV in the second, and that gain is counted. One that runs out of steps may have up to 50 meV left. The size correction (after Kumagai and Oba) uses a static permittivity of 30 to 171 by axis. Each of two sites of Pb had its own search through the charges. The numbers here are for the site Pb2, on which the defect costs least in PBEsol at a charge of +2.", "VASP then relaxed the perfect cell and four of the defect's structures in HSE06, on the same lattice. The perfect cell's atoms moved by up to 0.03 Å, which gained 0.04 eV, and the defect's structures were given the same moves beforehand. The valence-band top is the perfect cell's highest level, moved by r²SCAN's step from its k-point to the true top. The gap of 3.90 eV is HSE06's by our DFT code on r²SCAN's structure, plus the 0.02 eV by which relaxing widened it at the cell's k-point. These values leave out spin–orbit coupling, which narrows the ground state's gap by 0.04 eV.", "With r²SCAN, VASP also relaxed the states that are stable or nearly so in a larger supercell, of 130 atoms whose images lie 12.8 Å apart, and corrected them likewise. That changed their energies by −0.14 eV at +2, −0.08 eV at +1 and −0.10 eV at 0. HSE06 wasn't run in that cell, and its energies at those charges are given the same changes.", "Its levels in HSE06 aren't settled, since not every run finished soundly.", "Counting from the valence-band top, the study from r²SCAN's energies, in HSE06's gap of 3.88 eV on r²SCAN's structure, has (+2/+1) at 1.62 eV; (+1/0) not settled.", "These further numbers aren't settled. By HSE06's own states, at +2, +1 and 0, (+2/+1) lies 1.07 eV above the valence-band top, and (+1/0) lies 0.63 eV below the conduction-band bottom.", "Places off the site weren't searched at a charge of +2, and so small an ion may lie lower at one. An element's sites are numbered in the order in which the structure lists them.", "The remaining notes are on the crystal's structure and ground state.", "Another structure of this formula, one from the Materials Project in space group P4mm, lies 10 meV per atom below the crystal."]}, "run_times": {"this_property": ["Our DFT code, r²SCAN single point (10 atoms, 4×4×4 k-mesh): 6 s on 4 vCPUs (AMD EPYC).", "Our DFT code, HSE06 single point with band energies (10 atoms, 50 k-points, bands at 3 k-points): 34 s on 16 vCPUs (AMD EPYC).", "Our DFT code, r²SCAN single point with band energies (10 atoms, 5×5×5 k-mesh, bands at 4 k-points): 7 s on 4 vCPUs (AMD EPYC).", "Our DFT code, r²SCAN DFPT Γ-point phonons, permittivity and Born charges with their ground state (10 atoms, 4×4×4 k-mesh, 4×4×4 k-mesh for the density and further k-points of its own for the field's response): 17 s on 16 vCPUs (AMD EPYC).", "Our DFT code, r²SCAN DFPT Γ-point phonons with their ground state (10 atoms, 320 k-points): 36 s on 16 vCPUs (AMD EPYC).", "pydefect, finite-size charge corrections, 14 runs: 2 to 4 s each on 4 vCPUs, summing to 32 s.", "Its runs, timed or not, include those on the perfect crystal, and the semilocal search for the defect's structures."]}}